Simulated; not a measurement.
{"formula": "Sc2Te3", "space_group": "Fdd2", "property": "orbital make-up of the electronic states", "method": {"name": "r²SCAN+rVV10, with Löwdin's projections of the states", "program": "our DFT code", "known_error": "In our tests on 61 crystals, our DFT code and VASP agreed within 0.05 eV on a centre and 1 point on a share nine times in ten, but another choice of orbitals often changes a share by 10 to 60% of itself, and typically moves a centre by 0.1 eV, or by 0.3 for an early metal's d and 0.7 for a metal's p."}, "notes": ["Our DFT code projects the states on free atoms' orbitals, made orthogonal by Löwdin's method, and our own script averages over energy, so counts and shares are approximate.", "A shell's centre is the mean energy of the middle 80% of its filled states, over all its element's atoms, and its marks are the means around their 10% and 90% points. Its count includes its share of the bonds, so a formally empty shell has one too.", "Energies are from the valence-band top, and states are counted down to −17 eV. A shell may have gaps between its marks, so its centre is a mean and needn't be a level. Weight in a distant band can pull a mark far out, and the centre too.", "The shares of the highest filled and the lowest empty state are means over any states that are degenerate with them. Those within 0.3 eV can differ, since a flatter band nearby can outweigh that state.", "The rest of the states lies in shells that aren't named, such as most elements' outer s, or in no orbital, as between the atoms. Most metals' empty p shells aren't projected on, so their neighbours' counts and shares take in part of that weight.", "The d shell of Sc is wide enough to take in part of the neighbours' states, so its weight in the filled states can be too high.", "These states are calculated without spin–orbit coupling, which would split Te 5p.", "The remaining notes are on the crystal's structure and ground state.", "Without spin–orbit coupling, a narrow gap in r²SCAN+rVV10 of a compound of Sb, Te, Hg or Tl can be too wide as well as too narrow.", "With spin–orbit coupling a gap in r²SCAN+rVV10 is usually too narrow, so it needn't be nearer the real one than the gap without."], "structure": {"cell": {"a": 11.969, "b": 12.85, "c": 7.962}, "sites": [["Sc", "16b", 0.0473, 0.1323, 0], ["Te", "8a", 0, 0, 0.6984], ["Te", "16b", 0.0773, 0.1983, 0.351]], "relaxed_in": "r²SCAN+rVV10", "starting_structure": "a calculated one from the Alexandria database"}, "values": {"filled_shells": {"Sc 3d": {"electrons_per_atom": 1.7, "centre_eV": -2.3, "lower_mark_eV": null, "upper_mark_eV": -0.9}, "Te 5s": {"electrons_per_atom": 1.8, "centre_eV": -10.83, "lower_mark_eV": -11.4, "upper_mark_eV": -9.3}, "Te 5p": {"electrons_per_atom": 4.6, "centre_eV": -2.39, "lower_mark_eV": -4.0, "upper_mark_eV": -0.9}}, "shares_within_0.3_eV_of_the_valence_band_top_percent": {"Te 5p": 82, "Sc 3d": 15, "Te 5s": 1, "the rest": 2}, "shares_within_0.3_eV_of_the_conduction_band_bottom_percent": {"Sc 3d": 86, "Te 5p": 9, "the rest": 5}, "shares_of_the_highest_filled_state_percent": {"Te 5p": 81, "Sc 3d": 17, "Te 5s": 1, "the rest": 2}, "shares_of_the_lowest_empty_state_percent": {"Sc 3d": 90, "Te 5p": 4, "the rest": 6}}, "ground_state": {"method": "r²SCAN+rVV10", "program": "our DFT code", "energy_above_hull_meV_per_atom": 96, "magnetic_order": "none"}, "notes_on_the_results": {"notes": ["Part of Sc 3d lies far down, among the s bands, which pull its lower mark down to −6.9 eV, so that isn't given as a value.", "The remaining notes are on the crystal's structure and ground state.", "The crystal lies 96 meV per atom above another structure of this formula, a measured one (COD 9008008) in space group Fddd."]}, "run_times": {"this_property": ["Our DFT code, r²SCAN+rVV10 single point with density of states (10 atoms, 5×5×5 k-mesh, 10×10×10 k-mesh for the density of states): 45 s on 16 vCPUs (AMD EPYC)."]}}